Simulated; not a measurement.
{"formula": "MoCrIr2", "space_group": "I4/mmm", "property": "magnetic ground state among collinear orders", "method": {"name": "r²SCAN", "program": "dft", "known_error": "On metals of V to Ni other than oxides and halides in our tests, it told rightly whether a magnet has a net moment or is an antiferromagnet in 82 of 96, made strong magnets' net moments 14% too large on average, and gave moments to 13 of 22 that have no magnetic order. Its competing phases and elements may have used any of our builds. Put on one zero, their energies agreed within 0.13 meV per atom in nine of ten, but about one magnetic run in fifty ended in another state."}, "notes": ["The moments are spins alone, and a site's is that within a sphere whose radius is about 0.4 of its atom's shortest bond.", "The values with spin–orbit coupling rest on a further run, with no atom moved and the spins started along c. All the others leave it out.", "r²SCAN puts the magnetic metals Cr, Fe and Co too low in energy beside many of their compounds, so one that has been made can seem unstable, most of all where that element is among its competing phases.", "Plain r²SCAN's moments in the antiferromagnetic metals that we tested were about right where the measured ones are large, but 1 to 2 μB too high where those are about 2 μB or less. Plain r²SCAN also gives moments, small or large, to many metals that have no magnetic order."], "caution": "Some of these results are doubtful; see the notes after them.", "values": {"magnetic_order": "antiferromagnetic", "kind_of_order_is_decided_in_this_method": true, "net_moment_μB_per_formula_unit": 0.0, "site_moments_μB": {"Mo": [0.49, -0.49], "Cr": [2.3, -2.3]}, "with_spin_orbit": {"sizes_of_spin_moments_μB": {"Mo": 0.51, "Cr": 2.34}}, "without_it_on_the_same_k_points": {"sizes_of_spin_moments_μB": {"Mo": 0.51, "Cr": 2.34}}, "list_of_orders": [{"order": "the ground state's order (spins opposed in none of the Cr–Cr pairs at 3.85 Å and all at 4.67 Å)", "energy_meV_per_magnetic_atom": -106}, {"order": "spins opposed in all of the Cr–Cr pairs at 3.85 Å and half at 4.67 Å", "energy_meV_per_magnetic_atom": -48}, {"order": "spins opposed in half of the Cr–Cr pairs at 3.85 Å and 3/4 at 4.67 Å", "energy_meV_per_magnetic_atom": -44}, {"order": "parallel spins (1.8 μB on Cr)", "energy_meV_per_magnetic_atom": 0}]}, "structure": {"cell": {"a": 3.861, "c": 7.591}, "sites": [["Mo", "2a", 0, 0, 0], ["Cr", "2b", 0, 0, 0.5], ["Ir", "4d", 0, 0.5, 0.25]], "relaxed_in": "r²SCAN", "starting_structure": "a calculated one from the Alexandria database"}, "ground_state": {"method": "r²SCAN", "program": "dft", "energy_above_hull_meV_per_atom": 60}, "notes_on_the_results": {"notes": ["By their coarse meshes of k-points, the list's energies can be several meV off.", "Spins are parallel out to 3.86 Å, and opposed in all of the Cr–Cr pairs at 4.68 Å and in none at 5.46 Å. The spins form alternating (001) layers, 3.8 Å apart.", "This is the lowest state found from 12 collinear starts. The list's distances and energies, per Cr, are from rougher runs with fewer k-points, on the structure relaxed from parallel spins. With the two compared states relaxed and with the full k-points, this state lies 109 meV per Cr below parallel spins. The list leaves out further states, from +37 up."]}}